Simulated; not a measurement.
{"formula": "Sr2NiAgAs4", "space_group": "Amm2", "property": "Bader charges", "method": {"name": "r²SCAN, with Bader's analysis of the density", "program": "our DFT code", "known_error": "In our tests on over 100 crystals, our DFT code's and VASP's mean charges of an element differed by 0.01 e in the median, and by about 0.3 e at most, in perchlorates, where our DFT code's match a calculation with all the electrons."}, "notes": ["Sites are numbered by element in the order of the structure's list, and are given only where an element's atoms differ by 0.05 e or more.", "A Bader charge is not an oxidation state: in a salt it's usually smaller, and in an alloy it also counts how the atoms share the space.", "Our own script averages the atoms' charges, and gives any maximum of the density on a bond between two like atoms of a non-metal or metalloid to those atoms.", "Electrons between the atoms, as in an electride, count as an atom's unless the density has a maximum there."], "structure": {"cell": {"a": 4.602, "b": 4.452, "c": 17.029}, "sites": [["Sr", "2a", 0, 0, 0], ["Sr", "2b", 0.5, 0, 0.2106], ["Ni", "2a", 0, 0, 0.7907], ["Ag", "2b", 0.5, 0, 0.4311], ["As", "2a", 0, 0, 0.3494], ["As", "2a", 0, 0, 0.6484], ["As", "2b", 0.5, 0, 0.5802], ["As", "2b", 0.5, 0, 0.8455]], "relaxed_in": "r²SCAN", "starting_structure": "a calculated one from the Open Quantum Materials Database"}, "values": {"mean_charges_e": {"Sr": 1.44, "Ni": -0.01, "Ag": -0.16, "As": -0.68}, "charges_of_unlike_sites_e": {"As1": -0.56, "As2": -0.78, "As3": -0.81, "As4": -0.55}, "mean_basin_volumes_Å3": {"Sr": 18.9, "Ni": 14.3, "Ag": 20.5, "As": 25.5}}, "ground_state": {"method": "r²SCAN", "program": "our DFT code", "energy_above_hull_meV_per_atom": 87, "magnetic_order": "none"}, "run_times": {"this_property": ["Our DFT code, r²SCAN single point with Bader charges (8 atoms, 540 k-points): 92 s on 4 vCPUs (Intel Xeon)."]}}